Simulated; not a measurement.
{"formula": "La3AtO7", "space_group": "Cmcm", "property": "refractive index and optical absorption", "method": {"name": "r²SCAN with spin–orbit coupling, by independent particles, with the shift that would give HSE06's gap without the coupling, and without excitons, local fields or phonons", "program": "dft", "known_error": "In our tests it missed 15 measured gaps of compounds of Tl, Pb or Bi by 0.4 eV on average, mostly too low, and eight refractive indices were 4% too high."}, "notes": ["Each transition is smeared by 0.1 eV, which limits how well an onset is placed.", "r²SCAN misplaces the f levels of La, so the transitions from or to them are unreliable.", "The remaining notes are on the crystal's structure and ground state.", "Nearly all the compounds of At from which the hull is built are copies of like elements' compounds, so a missing competing phase is likelier than usual.", "Spin–orbit coupling, left out unless a result names it, is strong in At. In our r²SCAN tests it raised four astatides' formation energies by 0.2 eV per At atom, lowered KAtF₄'s by as much, and narrowed the astatides' gaps by up to 0.9 eV.", "The gap in r²SCAN is typically 20 to 30% too narrow, by our tests.", "With spin–orbit coupling a gap in r²SCAN is usually too narrow, so it needn't be nearer the real one than the gap without."], "values": {"refractive_index_at_long_wavelengths": 2.26, "electronic_permittivity": 5.11, "refractive_index_at_589_nm": 2.53, "refractive_index_at_589_nm_by_polarisation": {"along a": 2.45, "along b": 2.46, "along c": 2.67}, "birefringence_at_long_wavelengths": 0.021, "birefringence_at_589_nm": 0.211, "abbe_number": null, "onset_of_direct_absorption_at_1_per_μm_eV": 2.27, "onset_above_band_gap_eV": 0.15, "onset_of_direct_absorption_at_10_per_μm_eV": 2.36, "direct_absorption_at_589_nm_per_μm": 0, "efficiency_of_an_ideal_solar_cell_0.5_μm_thick_by_direct_absorption_percent": 15.7}, "structure": {"cell": {"a": 7.916, "b": 11.289, "c": 8.038}, "sites": [["La", "4a", 0, 0, 0], ["La", "8g", 0.2363, 0.2627, 0.25], ["At", "4b", 0, 0.5, 0], ["O", "4c", 0, 0.1355, 0.25], ["O", "4c", 0, 0.4276, 0.25], ["O", "4c", 0, 0.8711, 0.25], ["O", "16h", 0.2034, 0.3757, 0.528]], "relaxed_in": "r²SCAN", "starting_structure": "a guess, made by putting other elements into another crystal's structure, with its cell estimated from like compounds, by learned potentials and a fit to DFT's volumes"}, "ground_state": {"method": "r²SCAN", "program": "dft", "energy_above_hull_meV_per_atom": 0, "magnetic_order": "none"}, "notes_on_the_results": {"notes": ["Every transition is moved up by 0.60 eV, which without the coupling would make the least direct gap 2.99 eV, as in HSE06. The coupling narrows r²SCAN's least direct gap by 0.72 eV, to 1.68 eV, which the shift makes 2.27 eV. It narrows r²SCAN's band gap by 0.78 eV, and the same change turns the 2.90 eV in HSE06 into 2.12 eV.", "All polarisations reach 1 per μm together, at 2.27 eV.", "Up to 9 eV, the mean ε₂, smoothed by 0.1 eV, has peaks of 1.9 at 2.4 eV, 1.8 at 3.3 eV and 5.4 at 7.7 eV.", "The mean index doesn't rise from 656 nm to 486, where it is 2.42 and 2.30, so it has no Abbe number.", "Sunlight (AM1.5G) offers 12.0 mA/cm² above the band gap of 2.12 eV, of which a film 500 nm thick on a mirror, with no reflection at its front, absorbs 9.4 by direct transitions. With only the radiative loss of a perfect absorber with that gap, a film's efficiency would be 15.7%.", "Without the coupling, by the same functional and shift, absorption would reach 1 per μm at 2.99 eV, which is 0.09 eV above its band gap of 2.90 eV; the spread between polarisations would be 0.45 eV; the index at 589 nm would be 2.28; the Abbe number would be 15.5; a film's efficiency would be 4.4%.", "HSE06's own gap with the coupling is 2.02 eV, where this spectrum takes 2.12."]}, "run_times": {"this_property": ["r²SCAN single point (22 atoms, 36 k-points): 36 s on 4 vCPUs (Intel Xeon).", "HSE06 single point with band energies (22 atoms, 36 k-points, bands at 2 k-points): 31 s on 16 vCPUs (AMD EPYC).", "r²SCAN+SOC single point with band energies (22 atoms, 36 k-points, with a search for the band edges over many further k-points): 38 min on 16 vCPUs (Intel Xeon).", "r²SCAN+SOC single point with independent-particle optics (22 atoms, 48 k-points, 1,296-point k-mesh for the optics, 292 empty bands): 77 min on 32 vCPUs (Intel Xeon).", "r²SCAN single point with independent-particle optics (22 atoms, 48 k-points, 1,296-point k-mesh for the optics, 146 empty bands): 6.2 min on 16 vCPUs (Intel Xeon).", "r²SCAN single point with independent-particle optics (22 atoms, 48 k-points, 146 empty bands, k·p interpolation between the k-points): 8.7 min on 4 vCPUs (Intel Xeon).", "Together these used 54 vCPU-hours."]}}